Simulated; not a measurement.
{"formula": "Ca2Pd5Sn3", "space_group": "Cmc2_1", "property": "relaxed structure and formation energy", "method": {"name": "r²SCAN", "program": "dft", "known_error": "On alloys and other crystals with few anions or none in our tests, it missed measured formation enthalpies by 0.05 eV per atom and volumes by 1.5% on average. Its competing phases and elements may have used any of our builds. Put on one zero, their energies agreed within 0.13 meV per atom in nine of ten, but about one magnetic run in fifty ended in another state."}, "notes": ["A learned potential took the relaxation's first steps, and DFT finished it. No distortion of lower symmetry was looked for, except any that an order of spins or orbitals brings, so the crystal may be unstable against one.", "The values with spin–orbit coupling rest on a further run, with no atom moved. All the others leave it out.", "The hull is built from a list of measured and predicted phases of these elements, in the same method. Most of those were relaxed by a learned potential and then loosely by DFT, which in a few left the potential's cell as it was.", "In our tests the cohesive energies of 22 transition metals missed by 0.4 eV per atom on average, and a compound carries its elements' errors in proportion.", "The states at the Fermi level are averaged over about 0.1 eV.", "A label such as Ca1 counts that element's sites, in the structure's order.", "The formation energy is relative to fcc Ca, fcc Pd (ferromagnetic in r²SCAN, unlike the real metal; the moments lower that metal by about 10 meV per Pd atom) and grey Sn.", "Our list of phases has no other structure of this formula, so none was compared.", "r²SCAN puts grey tin, the reference for Sn, about 0.1 eV per atom too far below white tin, the metal (against the real difference in Mehl et al., arXiv:2010.07168). So a metal's formation energy can be about 0.1 eV too high for each Sn atom, as our fit to measured intermetallics also finds, with a wide scatter. That changes its energy above the hull only where elemental Sn is a competing phase."], "values": {"formation_energy_eV_per_atom": -0.678, "energy_above_hull_meV_per_atom": 50, "cohesive_energy_eV_per_atom": 4.12, "band_gap_eV": 0.0, "states_at_fermi_level_per_eV_per_atom": 0.37, "unenhanced_sommerfeld_coefficient_mJ_per_K2_per_mol_of_atoms": 0.87, "density_g_per_cm3": 8.03, "volume_Å3_per_atom": 20.03, "magnetic_order": "none", "formation_energy_with_spin_orbit_eV_per_atom": -0.673, "band_gap_with_spin_orbit_eV": 0.0, "states_at_fermi_level_with_spin_orbit_per_eV_per_atom": 0.37, "dimensions_of_bonding": 3, "is_polar": true, "nearest_neighbours_Å": {"Pd–Sn": 2.59, "Ca–Pd": 2.99, "Ca–Sn": 3.06}, "neighbours": {"Ca1": "5 Sn (1 at 3.06, 2 at 3.13 and 2 at 3.21 Å), 8 Pd at 3.07 to 3.42 Å and 2 Ca at 3.71 Å", "Ca2": "10 Pd at 2.99 to 3.64 Å and 4 Sn (1 at 3.31, 2 at 3.36 and 1 at 3.48 Å) [2 more Sn at 3.76 Å]", "Pd1": "3 Sn (2 at 2.66 and 1 at 2.70 Å), 4 Ca (2 at 2.99, 1 at 3.07 and 1 at 3.42 Å) and 3 Pd (2 at 3.18 and 1 at 3.38 Å)", "Pd2": "4 Sn (2 at 2.79, 1 at 2.81 and 1 at 3.00 Å), 6 Pd at 3.02 to 3.38 Å and 3 Ca (2 at 3.24 and 1 at 3.31 Å)", "Pd3": "4 Sn (1 at 2.59, 1 at 2.64 and 2 at 2.65 Å), 3 Ca (1 at 3.02 and 2 at 3.12 Å) and 3 Pd (1 at 3.03 and 2 at 3.05 Å)", "Pd4": "4 Sn (1 at 2.73, 1 at 2.74 and 2 at 2.82 Å), 3 Pd (1 at 2.88 and 2 at 3.02 Å) and 3 Ca (1 at 3.16 and 2 at 3.39 Å)", "Pd5": "4 Sn (1 at 2.71, 1 at 2.78 and 2 at 2.83 Å), 3 Pd (1 at 2.88 and 2 at 3.18 Å) and 5 Ca (2 at 3.15, 2 at 3.41 and 1 at 3.64 Å)", "Sn1": "7 Pd at 2.64 to 3.00 Å and 1 Ca at 3.06 Å", "Sn2": "7 Pd at 2.59 to 2.81 Å, 3 Ca (2 at 3.36 and 1 at 3.48 Å) and 2 Sn at 3.46 Å [1 more Ca at 4.01 Å]", "Sn3": "5 Pd at 2.66 to 2.78 Å and 5 Ca (2 at 3.13, 2 at 3.21 and 1 at 3.31 Å)"}, "lowest_mixture_of_other_formulas": [{"formula": "CaPd3Sn2", "space_group": "Pnma", "share_of_atoms": 0.6, "formation_energy_eV_per_atom": -0.701, "structure_is_by_analogy": true}, {"formula": "CaPd2Sn", "space_group": "Pna2_1", "share_of_atoms": 0.4, "formation_energy_eV_per_atom": -0.767, "structure_is_by_analogy": true}], "energy_above_that_mixture_meV_per_atom": 50}, "structure": {"cell": {"a": 4.474, "b": 24.993, "c": 7.164}, "sites": [["Ca", "4a", 0, 0.019, 0], ["Ca", "4a", 0, 0.3215, 0.1102], ["Pd", "4a", 0, 0.0993, 0.613], ["Pd", "4a", 0, 0.1995, 0.9295], ["Pd", "4a", 0, 0.2212, 0.3458], ["Pd", "4a", 0, 0.3789, 0.5034], ["Pd", "4a", 0, 0.444, 0.8359], ["Sn", "4a", 0, 0.1197, 0.2423], ["Sn", "4a", 0, 0.2781, 0.6483], ["Sn", "4a", 0, 0.4505, 0.2141]], "relaxed_in": "r²SCAN", "before_relaxation": {"source": "a calculated one from the Alexandria database", "space_group": "Cmc2_1", "cell": {"a": 4.515, "b": 25.294, "c": 7.132}, "sites": [["Ca", "4a", 0, 0.0193, 0], ["Ca", "4a", 0, 0.3205, 0.1089], ["Pd", "4a", 0, 0.1025, 0.6339], ["Pd", "4a", 0, 0.1983, 0.9214], ["Pd", "4a", 0, 0.2206, 0.3468], ["Pd", "4a", 0, 0.3797, 0.4969], ["Pd", "4a", 0, 0.4446, 0.8302], ["Sn", "4a", 0, 0.1189, 0.2474], ["Sn", "4a", 0, 0.2796, 0.6469], ["Sn", "4a", 0, 0.4512, 0.21]]}}, "notes_on_the_results": {"notes": ["The relaxed crystal is itself among the listed phases, one from Alexandria.", "No lower state came from starting with parallel spins."]}, "run_times": {"relaxation_and_ground_state": ["The learned potential PET-MAD, first guess at the structure, which DFT may not use (20 atoms): 10 s on 4 vCPUs (Intel Xeon).", "r²SCAN single point (20 atoms, 20 k-points, spin-polarised): 49 s on 4 vCPUs (Intel Xeon).", "r²SCAN single point, 4 runs (20 atoms): from 16 s (135 k-points, light settings) to 82 s (288 k-points) on 16 vCPUs (Intel Xeon), summing to 3.6 min.", "r²SCAN relaxation (20 atoms, 120 k-points, 6 steps): 76 s on 16 vCPUs (Intel Xeon).", "r²SCAN single point with band energies (20 atoms, 120 k-points, bands at 123 k-points): 86 s on 16 vCPUs (Intel Xeon).", "r²SCAN single point with density of states (20 atoms, 80 k-points, 640-point k-mesh for the density of states): 57 s on 16 vCPUs (Intel Xeon).", "r²SCAN+SOC single point with density of states (20 atoms, 80 k-points, 640-point k-mesh for the density of states): 3.5 min on 16 vCPUs (Intel Xeon).", "Together these used 2.9 vCPU-hours."]}}